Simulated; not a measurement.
{"material": "amorphous SiO₂/largely crystalline HfO₂ with an oxide layer of U", "family": "dipole layers between amorphous silica and largely crystalline hafnia", "design": {"dopant": "U", "codopant": null, "share": 50}, "added_cations_1e14_per_cm2": {"U": 7.26}, "method": "Learned potentials made this structure. NEP89 quenched the two films, and PET-MAD relaxed them, and then, with every mass set to 25 u, melted the middle of the stack at 5000 K, held it at 3200 K for 4.5 ps, cooled it to 1400 K in 9 ps and then to 100 K, and relaxed it. r²SCAN at 500 eV (PAW, Γ point, dipole correction) then relaxed it for up to 12 steps, towards 0.12 eV/Å. Atoms tagged 0 stayed where the potentials put them, and those tagged 2 moved as one body. The undoped stacks' and crystalline oxides' values were calculated beforehand in the DFT code, with the same PAW files. A threshold shift is the vacuum step of a blank, which is the same stack with a layer of HfO₂, less this stack's.", "check_against_measurements": "This method missed its check: for six elements, differences between mean shifts were 0.32 V off, where 0.25 was allowed and predicting no change gives 0.44. That supports a large change's direction, and not its size. The other quantities are unchecked. No measured shift was compared for U.", "limits": "There is no silicon channel, gate metal or fixed charge, and the layer was put at the interface by hand. The potentials have no explicit long-range electrostatics. PET-MAD's energies favour large dipoles more than r²SCAN's do, so it probably exaggerates differences between layers. The slab's free faces can set its gap. The melt's height is fixed by an assumed volume for each oxide, which the added thickness mostly repeats.", "note": "This is one small glass. Its step scatters from glass to glass by 0.6 to 1.2 V, depending on the layer, so only the mean of many is a prediction. A state's shares are as the DFT code divides it among the atoms, and another division would give other shares.", "zero_of_the_shifts": "The blank only adds HfO₂ to HfO₂, which should shift nothing, yet its vacuum step lies 0.26 ± 0.05 V from that of the stack with no layer, for an unknown cause. So the zero of these shifts is unsure by about that much, and those from the blank were mostly more negative than the measured ones.", "threshold_shift_of_all_cells_V": {"mean": -0.264, "standard_error": 0.067, "cells": 119, "mean_from_the_stack_with_no_layer": -0.005}, "r2SCAN": {"vacuum_step_hafnia_less_silica_eV": -1.27, "slab_gap_eV": 1.392, "highest_filled_state_shares": {"O": 0.95, "Si": 0.0, "Hf": 0.05, "U": 0.0}, "lowest_empty_state_shares": {"O": 0.08, "Si": 0.0, "Hf": 0.0, "U": 0.92}, "threshold_shift_V": -0.356, "largest_force_left_eV_per_angstrom": 0.494, "dopants": {"U": {"effective_coordination_number": 4.68, "oxygen_bond_angstrom": 2.013, "share_of_its_oxygens_on_Si": 0.23, "share_of_its_oxygens_on_Hf": 0.51}}, "Si_O_Si_bridges": 44, "oxygens_on_one_Si": 8, "O_O_bonds": 0}, "structure_from_the_learned_potentials": {"cell_angstrom": [10.5, 10.5, 31.0], "elements": "O Si O O O O O O O O O O O Si Si Si O O Si Si O O O O Si Si O Si Si O Si O Si O O O O Si O Si Si O O O Si O O O O O Si O O O O O O O Si O Si O Si O O Si Si Si Si O O O O Hf O O O Hf O O O Hf O O Hf O O Hf Hf O O Hf O O O O Hf O O O O Hf Hf O Hf O Hf Hf O Hf O O O Hf O O Hf O O Hf O O O Hf Hf O Hf O O O O Hf Hf O O Hf O O O O O Hf O O O O O O U U O O O O U O O O O U U O O O O O O O O O U O U U O O", "tags": "10011000111011110011001000001110011011000111110101101001111000011100110012112122211122112221111112212122222121121222112122112111221221122111222111111111111111111111111111111111", "positions_angstrom": [[8.443, 9.618, 12.473], [8.002, 7.991, 6.296], [7.133, 3.147, 7.667], [7.99, 6.494, 9.665], [1.113, 6.447, 10.758], [8.863, 3.274, 5.759], [6.727, 7.056, 5.909], [1.797, 2.548, 8.746], [9.486, 5.193, 11.76], [4.194, 8.258, 15.38], [0.68, 9.531, 11.919], [3.029, 1.208, 6.832], [3.172, 0.186, 12.269], [7.488, 10.013, 13.73], [9.181, 3.637, 11.818], [4.936, 4.814, 14.784], [7.755, 9.486, 5.634], [6.931, 1.698, 5.41], [4.861, 4.978, 11.618], [4.841, 0.014, 12.24], [6.109, 5.636, 8.042], [7.339, 0.576, 7.77], [9.994, 3.054, 10.555], [2.779, 5.827, 8.648], [5.842, 5.8, 6.455], [6.678, 1.872, 8.537], [9.803, 2.257, 8.215], [6.895, 0.259, 6.212], [4.514, 8.813, 9.651], [9.872, 7.496, 12.509], [0.193, 6.196, 12.076], [10.271, 7.116, 8.427], [10.006, 3.238, 6.896], [3.312, 2.945, 13.341], [5.164, 3.548, 10.93], [5.298, 10.439, 6.214], [4.989, 3.29, 15.41], [6.347, 2.543, 11.347], [10.113, 4.796, 7.342], [2.876, 5.554, 7.048], [8.895, 7.682, 9.085], [7.057, 1.854, 10.068], [7.598, 3.357, 11.965], [9.79, 3.098, 13.219], [9.696, 8.9, 11.769], [1.044, 1.117, 13.375], [8.03, 8.326, 7.88], [5.231, 4.971, 13.192], [1.516, 6.285, 6.463], [3.372, 5.46, 11.242], [1.526, 0.403, 11.995], [4.183, 9.732, 8.379], [5.59, 1.441, 12.222], [0.881, 2.665, 6.247], [4.234, 6.1, 6.324], [9.302, 8.761, 10.202], [0.621, 9.738, 18.146], [5.066, 9.71, 10.866], [2.621, 6.413, 10.163], [3.01, 3.944, 6.854], [10.464, 6.344, 7.003], [6.355, 4.455, 5.64], [4.367, 0.51, 7.417], [7.938, 1.052, 13.982], [1.062, 1.104, 10.579], [6.395, 6.454, 9.413], [2.219, 2.569, 7.166], [7.271, 3.165, 6.054], [0.396, 2.198, 9.524], [5.725, 7.89, 9.158], [9.401, 7.14, 5.997], [5.075, 1.674, 8.32], [7.503, 2.401, 21.955], [9.139, 10.247, 25.162], [8.111, 6.3, 17.429], [9.622, 9.672, 20.653], [5.639, 8.783, 23.769], [9.23, 5.868, 21.506], [2.139, 1.006, 23.582], [2.14, 3.531, 23.77], [7.39, 1.04, 25.538], [3.876, 8.829, 20.24], [2.402, 7.299, 19.63], [1.773, 0.813, 16.0], [7.388, 7.664, 24.058], [3.887, 6.291, 25.53], [8.424, 9.246, 18.266], [2.389, 4.573, 21.834], [2.139, 10.248, 25.163], [3.89, 9.099, 25.59], [9.137, 1.0, 23.579], [7.334, 3.509, 20.244], [7.226, 10.317, 21.253], [4.188, 0.493, 14.868], [7.42, 7.533, 21.958], [10.054, 5.447, 15.849], [9.127, 4.394, 17.393], [3.889, 1.041, 25.534], [2.139, 8.781, 23.771], [0.033, 7.365, 18.107], [5.64, 6.257, 23.577], [3.106, 5.519, 18.874], [3.889, 2.416, 24.063], [9.139, 3.526, 23.774], [5.639, 5.0, 25.159], [7.386, 3.85, 25.589], [3.888, 7.667, 24.06], [0.18, 3.115, 19.949], [7.388, 9.098, 25.585], [2.182, 0.469, 17.991], [3.968, 5.354, 20.89], [0.39, 3.848, 25.589], [5.799, 7.95, 19.906], [5.64, 10.249, 25.162], [9.141, 8.778, 23.771], [0.386, 6.289, 25.539], [8.839, 0.912, 21.506], [5.787, 2.364, 19.423], [9.142, 6.25, 23.578], [2.405, 1.003, 21.424], [2.133, 6.255, 23.58], [3.89, 3.85, 25.588], [0.299, 7.355, 21.835], [7.663, 8.734, 20.299], [0.388, 7.661, 24.064], [8.723, 3.136, 15.85], [5.741, 6.354, 21.409], [5.859, 9.763, 13.348], [0.39, 9.097, 25.59], [7.388, 6.292, 25.53], [4.159, 7.708, 21.928], [2.139, 4.999, 25.162], [7.388, 2.413, 24.064], [7.212, 3.767, 17.856], [5.932, 5.696, 15.679], [0.389, 2.412, 24.063], [5.639, 3.533, 23.768], [1.853, 9.555, 20.735], [1.738, 1.591, 19.591], [9.655, 0.419, 16.025], [5.642, 1.007, 23.581], [9.139, 4.998, 25.162], [0.387, 1.038, 25.534], [0.376, 1.871, 21.809], [4.093, 0.083, 21.045], [7.385, 4.962, 21.744], [6.32, 5.403, 19.643], [0.324, 4.554, 21.704], [6.17, 6.309, 17.724], [5.455, 2.644, 17.494], [3.616, 1.912, 17.297], [3.371, 5.329, 14.969], [4.34, 6.882, 17.915], [1.935, 4.246, 19.877], [9.768, 1.843, 14.773], [1.895, 5.432, 17.249], [9.021, 7.198, 20.025], [3.346, 2.764, 21.895], [1.204, 3.285, 15.175], [2.802, 1.962, 14.774], [9.398, 8.7, 16.766], [0.096, 3.258, 17.967], [1.098, 5.725, 13.336], [3.673, 9.716, 18.262], [3.246, 7.918, 10.137], [6.125, 0.593, 16.834], [0.006, 8.157, 15.448], [5.849, 5.975, 10.834], [7.65, 9.172, 15.099], [9.116, 4.564, 19.706], [0.479, 8.285, 19.873], [4.566, 4.418, 17.956], [5.218, 9.558, 16.078], [1.409, 5.517, 15.358], [6.376, 8.324, 17.189], [8.883, 2.052, 19.86]]}, "structure_after_r2SCAN": {"cell_angstrom": [10.5, 10.5, 31.0], "elements": "O Si O O O O O O O O O O O Si Si Si O O Si Si O O O O Si Si O Si Si O Si O Si O O O O Si O Si Si O O O Si O O O O O Si O O O O O O O Si O Si O Si O O Si Si Si Si O O O O Hf O O O Hf O O O Hf O O Hf O O Hf Hf O O Hf O O O O Hf O O O O Hf Hf O Hf O Hf Hf O Hf O O O Hf O O Hf O O Hf O O O Hf Hf O Hf O O O O Hf Hf O O Hf O O O O O Hf O O O O O O U U O O O O U O O O O U U O O O O O O O O O U O U U O O", "tags": "10011000111011110011001000001110011011000111110101101001111000011100110012112122211122112221111112212122222121121222112122112111221221122111222111111111111111111111111111111111", "positions_angstrom": [[8.162, 9.614, 12.299], [8.002, 7.991, 6.296], [7.133, 3.147, 7.667], [7.98, 6.523, 9.703], [1.052, 6.513, 10.693], [8.863, 3.274, 5.759], [6.727, 7.056, 5.909], [1.797, 2.548, 8.746], [9.502, 5.109, 11.691], [3.45, 8.639, 15.349], [0.449, 9.629, 12.068], [3.029, 1.208, 6.832], [3.068, 0.104, 12.168], [7.37, 9.958, 13.676], [9.122, 3.574, 11.811], [4.736, 4.993, 14.7], [7.755, 9.486, 5.634], [6.931, 1.698, 5.41], [4.779, 4.984, 11.569], [4.729, 0.007, 12.256], [6.109, 5.636, 8.042], [7.339, 0.576, 7.77], [9.951, 2.894, 10.613], [2.779, 5.827, 8.648], [5.842, 5.8, 6.455], [6.678, 1.872, 8.537], [9.803, 2.257, 8.215], [6.895, 0.259, 6.212], [4.507, 8.823, 9.661], [9.641, 7.495, 12.328], [0.079, 6.255, 11.96], [10.271, 7.116, 8.427], [10.006, 3.238, 6.896], [3.094, 3.147, 13.113], [5.076, 3.528, 10.94], [5.298, 10.439, 6.214], [4.741, 3.443, 15.289], [6.269, 2.527, 11.343], [10.113, 4.796, 7.342], [2.876, 5.554, 7.048], [8.895, 7.682, 9.085], [7.005, 1.841, 10.079], [7.522, 3.36, 11.942], [9.642, 3.063, 13.264], [9.516, 8.966, 11.71], [1.029, 1.284, 13.287], [8.03, 8.326, 7.88], [5.131, 5.067, 13.141], [1.516, 6.285, 6.463], [3.297, 5.491, 11.218], [1.44, 0.411, 11.978], [4.183, 9.732, 8.379], [5.509, 1.422, 12.223], [0.881, 2.665, 6.247], [4.234, 6.1, 6.324], [9.301, 8.852, 10.114], [0.31, 9.907, 18.095], [5.061, 9.672, 10.918], [2.577, 6.454, 10.133], [3.01, 3.944, 6.854], [10.464, 6.344, 7.003], [6.355, 4.455, 5.64], [4.367, 0.51, 7.417], [7.859, 0.99, 13.951], [1.042, 0.995, 10.494], [6.387, 6.462, 9.406], [2.219, 2.569, 7.166], [7.271, 3.165, 6.054], [0.39, 2.148, 9.507], [5.716, 7.897, 9.17], [9.401, 7.14, 5.997], [5.075, 1.674, 8.32], [7.189, 2.669, 21.798], [8.827, 10.532, 25.015], [7.824, 6.487, 17.335], [9.322, 9.952, 20.491], [5.326, 9.068, 23.621], [8.91, 6.111, 21.386], [1.826, 1.291, 23.435], [1.827, 3.816, 23.623], [7.077, 1.325, 25.39], [3.588, 9.123, 20.093], [2.126, 7.564, 19.515], [1.304, 1.255, 15.932], [7.076, 7.95, 23.911], [3.575, 6.576, 25.382], [8.093, 9.224, 18.038], [2.067, 4.868, 21.721], [1.827, 10.533, 25.016], [3.578, 9.384, 25.442], [8.825, 1.286, 23.432], [7.029, 3.767, 20.093], [6.901, 10.602, 20.994], [3.805, 0.775, 14.687], [7.123, 7.812, 21.775], [9.801, 5.704, 15.74], [8.864, 4.584, 17.24], [3.577, 1.326, 25.386], [1.827, 9.066, 23.624], [-0.2, 7.492, 17.972], [5.327, 6.542, 23.43], [2.842, 5.769, 18.782], [3.576, 2.701, 23.915], [8.826, 3.811, 23.626], [5.327, 5.285, 25.011], [7.074, 4.136, 25.441], [3.575, 7.952, 23.913], [-0.124, 3.387, 19.853], [7.076, 9.384, 25.438], [1.762, 0.768, 17.845], [3.671, 5.631, 20.78], [0.078, 4.133, 25.441], [5.517, 8.234, 19.678], [5.328, 10.534, 25.015], [8.828, 9.063, 23.623], [0.074, 6.574, 25.391], [8.506, 1.179, 21.362], [5.423, 2.62, 19.301], [8.83, 6.535, 23.43], [2.111, 1.285, 21.289], [1.821, 6.54, 23.432], [3.577, 4.135, 25.441], [0.031, 7.608, 21.713], [7.398, 8.998, 20.102], [0.076, 7.946, 23.916], [8.551, 3.248, 15.76], [5.45, 6.639, 21.256], [5.686, 9.792, 13.49], [0.077, 9.382, 25.442], [7.076, 6.577, 25.382], [3.888, 8.016, 21.754], [1.826, 5.284, 25.014], [7.075, 2.698, 23.916], [6.974, 3.881, 17.773], [5.762, 5.807, 15.617], [0.077, 2.698, 23.915], [5.326, 3.818, 23.62], [1.577, 9.822, 20.64], [1.408, 1.866, 19.458], [9.327, 0.489, 16.091], [5.329, 1.292, 23.434], [8.827, 5.283, 25.015], [0.074, 1.323, 25.386], [0.062, 2.149, 21.661], [3.799, 0.401, 20.829], [7.061, 5.232, 21.587], [5.999, 5.665, 19.466], [0.009, 4.828, 21.599], [5.887, 6.632, 17.584], [5.181, 2.869, 17.375], [3.35, 2.1, 17.186], [3.204, 5.543, 14.899], [4.049, 7.168, 17.77], [1.61, 4.555, 19.761], [9.586, 1.841, 14.826], [1.639, 5.692, 17.154], [8.792, 7.448, 19.908], [3.017, 3.052, 21.743], [1.06, 3.744, 15.05], [2.562, 2.35, 14.649], [9.244, 8.663, 16.614], [-0.168, 3.492, 17.852], [0.989, 5.965, 13.278], [3.267, 9.986, 18.062], [3.212, 7.95, 10.116], [5.722, 0.729, 16.758], [0.118, 8.252, 15.427], [5.809, 5.931, 10.79], [7.869, 9.041, 14.892], [8.812, 4.822, 19.584], [0.2, 8.531, 19.796], [4.258, 4.652, 17.804], [4.598, 9.839, 16.042], [1.203, 5.9, 15.282], [5.981, 8.469, 16.646], [8.577, 2.313, 19.722]]}, "run_times": ["melt and quench of 2 cells with the learned potential PET-MAD, 64 runs (176 atoms): 2,322 to 5,152 s each on 4 vCPUs (AMD EPYC, Intel Xeon).", "r²SCAN relaxation, 127 runs (176 atoms): 468 to 9,899 s each on 16 vCPUs (AMD EPYC, Intel Xeon).", "HSE06 single point, 4 runs (176 atoms): 691 to 1,403 s each on 16 vCPUs (AMD EPYC, Intel Xeon)."]}